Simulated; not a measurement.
{"reaction": "[VOF₂(H₂O)₃]⁺ + e⁻ ⇌ [VOF₂(H₂O)₃]", "what": "Reduction of V(V) with 2 × fluoride, at a net charge of +1, to V(IV), with no proton", "ligand": {"name": "fluoride", "as_a_neutral_molecule": "HF", "SMILES_without_its_movable_protons,_and_with_its_donors_numbered": "[F-:1]"}, "about": "An equilibrium in water at 25 °C and infinite dilution, of the sort that decides what wet etches, cleans and polishes dissolve and keep in solution. A complex here has one central atom, and is given in its lowest form found, with whatever number of bound waters that has. Ions and ligands are crossed to fill series, so many of these species would really precipitate, polymerise or react further, or form too slowly to be seen, and none of that is considered.", "series": ["Reduction of M(V) with 2 × fluoride, at a net charge of +1, to M(IV), with no proton", "Reduction of V(V) with 2 × L, at a net charge of +1, to V(IV), with no proton", "Reduction of V(V) with n × fluoride, at a net charge of +1, to V(IV), with no proton", "Reduction of V(V) with 2 × fluoride, at a net charge of q, to V(IV), with no proton"], "method": {"solvent": "There are two models of the water, both inside a continuum. The fuller one gives each solute 12 explicit outer waters, beyond any that are bound to its centre. The other has no outer waters. The continuum has no hydrogen bonds, and hydrates small or highly charged ions too weakly, so without outer waters a reaction that neutralises charge is often too favourable by many powers of ten.", "structures": "The learned potential OrbMol-v2, with a cheap continuum and corrections from DFT, searched the number of bound waters, the donors, the protons' places, the shape and the conformation. The lowest forms were then relaxed in B3LYP-D4 by PySCF, in C-PCM water with SMD's radii, with def2-SVP on H to F, def2-TZVP on heavier atoms (less the main groups' f functions), and diffuse functions on N, chalcogens and halogens. They were ranked by their free energy in ωB97M-V, the main method, less 8 kJ/mol for each bound water, which is our estimate of its gain from outer waters. The lowest was given outer waters, as were any close second and any likely form with one or two more bound waters, which may last only among outer ones. The lowest of those was then taken, by that method and the potential's vibrations, or by DFT's own where those were in doubt. It's used in every method. The model with no outer waters uses the form from which that cluster was begun, which needn't be its own lowest. Except under its clusters, a species is described below as it is with no outer waters.", "outer_waters": "The learned potential searched about 250 arrangements of the outer waters on that form, and B3LYP-D4 relaxed the whole of the likeliest cluster in which the solute keeps its protons and ligands. Its vibrations are from one-sided differences of DFT's forces, less the potential's estimate of their anharmonic error. A solute X has the chemical potential of X(H₂O)₁₂, less that of (H₂O)₁₂ at a twelfth of the liquid's concentration. One minimum so stands for the liquid's many arrangements. Bound waters may come off as it relaxes, which leaves more than 12 outer ones, and those further ones are subtracted at water's own chemical potential. The solute's conformation isn't searched again among the waters, so it may keep an inner hydrogen bond that they would really open. A free ligand, or an ion with only water's ligands, usually has the mean of two or three independent searches. Any CCSD(T) value with outer waters is ωB97M-V's, plus what CCSD(T) changes in the reaction without them, in which each proton is for this counted as H₃O⁺ less H₂O. There is none if a species has another form among the waters.", "free_energies": "All methods share the terms for nuclear motion: a rigid rotor with B3LYP-D4's unscaled harmonic vibrations, from differences of its forces, with Grimme's free-rotor entropy for modes under about 100 cm⁻¹. Small imaginary wavenumbers, which waters' nearly free turns often give, count as real. The terms include the spin's multiplicity and the symmetry number, which for a complex and its clusters is that of its donors on the nearest ideal polyhedron, halved if it's chiral and its ligand isn't. A linear complex has the whole molecule's, if that is larger. Other forms, conformers and orbital degeneracy aren't counted. Solutes are at 1 mol/L, and water is the pure liquid.", "stand_ins": "So it searched again, with a closed-shell element standing in for the centre, for the outer waters of [VOF₂(H₂O)₃]⁺. DFT relaxed both results with the real element, and the second was taken if it was clearly lower or a new form.", "energies": "Final energies are single points by PySCF, in the def2-TZVPD basis with density fitting, in SMD's continuum of water at 25 °C, with SMD18's radii for Br and I and at least 2 Å for each metal. Elements past Kr have def2's scalar-relativistic core potentials, and there is no other relativity, no spin–orbit coupling and no counterpoise correction. The second continuum is C-PCM, with 1.2 times the van der Waals radii (1.32 Å for H, and at least 2.4 Å for metals) and no surface tensions. The values in a vacuum are on the same structures. There most ions with two or more negative charges don't bind their last electrons, which only the basis holds in. Open shells are unrestricted. Several fillings of the centre's open shell were tried where its levels lie close.", "water": "With outer waters, a water molecule's chemical potential is the step from (H₂O)₁₂ to (H₂O)₁₃, by the means of about 16 searches of each. Without them, it's that of one molecule in the continuum, at 55.34 mol/L.", "protons": "With outer waters, the proton's chemical potential is calculated, as the step from (H₂O)₁₂ to H⁺(H₂O)₁₂. Without them it isn't calculated: its hydration free energy is −1112.5 kJ/mol, which Tissandier and colleagues derived from measurements (as given by Kelly, Cramer and Truhlar, J. Phys. Chem. B 111, 408).", "electrons": "The electron is at the standard hydrogen electrode, with H₂ gas at 1 bar calculated in the same method.", "properties": "Charges, spins and Wiberg's bond orders are of ωB97M-V's orbitals in SMD, in intrinsic atomic orbitals that are built on the free atoms' Hartree–Fock orbitals. The frontier levels are that calculation's too, where the lowest empty one is often a diffuse state, and the dipole is about the centre of mass.", "tests": "Of 464 species that were searched again with twice the starts, 13 came out over 14 kJ/mol lower with outer waters, which is 2.5 powers of ten in a constant, and 13 as much higher. The largest fall was 25 kJ/mol. Of 925 searches of outer waters on ions that had several, 1 ended over 25 kJ/mol above their middle one, or the lower of two. Such a stray is left out, but wouldn't be noticed in a complex with a ligand, which nearly always has only one. In 189 reactions with no outer waters, ωB97M-V/def2-QZVPPD was 2.9 kJ/mol from the main method on average (4.2% of their free energies' mean size). In 189 reactions with no outer waters, ωB97M-V by Psi4 was 0.9 kJ/mol from the main method on average (1.3% of their free energies' mean size).", "runs": "The runs below include those on rival forms, whose warnings needn't apply to the forms that are used."}, "results": [{"model": "with 12 outer waters", "equation": "[VOF₂(H₂O)₃]⁺ + e⁻ ⇌ [VOF₂(H₂O)₃]", "known_error": "Against 76 potentials that were measured, or follow from measured constants, ωB97M-V's values with 12 outer waters were 0.20 V off on average (34% of their mean size), with a mean error of +0.12. The other methods' average misses were: PBE0-D3(BJ) 0.19, r²SCAN-D4 0.31, CCSD(T) 0.08 (on 12). Between like-charged cases that differ only in the ion or the ligand, the 104 changes were off by 35% of their measured mean size, and 96% of the 83 of 0.2 V or more had the right sign. Within one oxidation state, the 46 changes were off by 14% of their measured mean size, and 100% of the 35 of 0.2 V or more had the right sign. The check of ωB97M-V, whose marks were 0.3 V, 50% and 85%, was passed. For the 4 with this case's charges, the mean error was +0.19. Too few have this ion or this ligand to give an error for those.", "scatter": "Independent searches of one solute's outer waters scatter by about 6 kJ/mol, which here is a standard deviation of about 0.08 in the value.", "standard potential against the hydrogen electrode, in V": {"ωB97M-V": 1.44, "PBE0-D3(BJ)": 1.23, "r²SCAN-D4": 0.65}, "agreement": "The 3 methods agree in sign, and span 0.79, or 55% of ωB97M-V's value. They share the structures and the model of the water, whose errors aren't in that spread."}, {"model": "with no outer waters", "equation": "[VOF₂(H₂O)₃]⁺ + e⁻ ⇌ [VOF₂(H₂O)₃]", "known_error": "Against 76 potentials that were measured, or follow from measured constants, ωB97M-V's values with no outer waters were 0.47 V off on average (83% of their mean size), with a mean error of +0.43. The other methods' average misses were: PBE0-D3(BJ) 0.36, r²SCAN-D4 0.27, LC-ωPBE-D3(BJ) 0.44, CCSD(T) 0.29 (on 12). Between like-charged cases that differ only in the ion or the ligand, the 104 changes were off by 29% of their measured mean size, and 99% of the 83 of 0.2 V or more had the right sign. Within one oxidation state, the 46 changes were off by 18% of their measured mean size, and 100% of the 35 of 0.2 V or more had the right sign. The check of ωB97M-V, whose marks were 0.3 V, 50% and 85%, was missed. For the 4 with this case's charges, the mean error was +0.48. Too few have this ion or this ligand to give an error for those.", "standard potential against the hydrogen electrode, in V": {"ωB97M-V": 1.86, "PBE0-D3(BJ)": 1.55, "r²SCAN-D4": 1.0, "LC-ωPBE-D3(BJ)": 1.67}, "agreement": "The 4 methods agree in sign, and span 0.86, or 46% of ωB97M-V's value. They share the structures and the model of the water, whose errors aren't in that spread.", "in_another_continuum": {"ωB97M-V in C-PCM": 2.07}}], "free_energy's_parts_kJ_per_mol, with H₂ as the reductant": {"ωB97M-V energy in a vacuum": 716.3, "ωB97M-V SMD solvation": 251.8, "the protons' cited hydration": -1112.5, "B3LYP-D4 nuclear motion, with spin and symmetry": -35.0, "total with no outer waters": -179.4, "ωB97M-V change to the model with outer waters": 40.6, "total with 12 outer waters": -138.8}, "species": [{"species": "[VOF₂(H₂O)₃]⁺", "spin": "singlet", "coordination_number": 6, "shape": "distorted octahedral", "opposite_each_other": ["F and H₂O", "F and H₂O", "H₂O and O"], "bonds_to_the_centre": [{"donor": "F", "B3LYP-D4_lengths_Å": [1.757, 1.757], "ωB97M-V_bond_orders": [0.8, 0.8]}, {"donor": "O", "B3LYP-D4_lengths_Å": [1.557], "ωB97M-V_bond_orders": [2.21]}, {"donor": "H₂O", "B3LYP-D4_lengths_Å": [2.065, 2.067, 2.247], "ωB97M-V_bond_orders": [0.36, 0.35, 0.18]}], "ωB97M-V_charges_e": {"V": 1.6, "F, on average": -0.45, "H₂O, on average": 0.2, "O": -0.3}, "most_positive_proton": {"on": "O", "ωB97M-V_charge_e": 0.457, "B3LYP-D4_bond_length_Å": 0.974}, "ωB97M-V_levels_eV": {"highest filled": -12.644, "lowest empty": -1.996}, "ωB97M-V_dipole_D": 15.43, "ωB97M-V_SMD_solvation_energy_kJ_per_mol": -405.7, "B3LYP-D4_zero_point_energy_kJ_per_mol": 223.7, "symmetry_number": 1, "searched": {"relaxations by the learned potential": 264, "constitutions ranked by DFT": 20, "forms that DFT began to relax": 6}, "other_forms": [{"form": "[VOF₂(H₂O)₂]⁺", "spin": "singlet", "shape": "square pyramidal", "donors": {"F": 2, "H₂O": 2, "O": 1}, "free_energy_above_it_with_no_outer_waters_kJ_per_mol": {"ωB97M-V": 11.0, "PBE0-D3(BJ)": 7.3, "r²SCAN-D4": 15.3, "LC-ωPBE-D3(BJ)": 6.0}}], "B3LYP-D4_harmonic_wavenumbers_cm⁻¹": "108 130 139 176 185 196 234 251 261 284 302 325 328 341 409 483 511 559 637 665 668 816 859 1095 1584 1631 1652 3712 3719 3747 3786 3788 3823", "B3LYP-D4_atoms_Å": "V 0.000 0.000 0.000; F 0.341 1.509 0.832; F 0.966 -1.055 1.020; O -0.949 -1.699 -0.696; O 0.858 0.117 -1.293; O -1.511 -0.256 1.643; O -1.603 0.961 -0.877; H -1.852 -1.894 -0.386; H -0.954 -1.817 -1.663; H -2.266 0.350 1.726; H -1.855 -1.139 1.859; H -2.501 0.729 -0.581; H -1.621 0.962 -1.851", "its_clusters_with_outer_waters": [{"hydrogen_bonds_given_to_the_outer_waters": 6, "hydrogen_bonds_taken_from_them": 1, "ωB97M-V_charge_on_them_e": 0.57, "B3LYP-D4_bonds_to_the_centre_Å": {"F": [1.784, 1.792], "O": [1.565], "H₂O": [1.923, 2.023, 2.332]}, "ωB97M-V_chemical_potential_less_that_with_no_outer_waters_kJ_per_mol": -53.0}], "the_first_cluster's_B3LYP-D4_atoms_Å": "V 0.000 0.000 0.000; F -0.902 1.480 0.423; F 0.815 -0.115 1.591; O 0.582 -1.932 -0.147; O 1.132 0.572 -0.917; O -1.753 -0.919 1.234; O -1.190 -0.423 -1.451; H 0.794 -2.471 0.673; H 0.171 -2.555 -0.831; H -1.695 -1.878 1.472; H -2.625 -0.823 0.820; H -2.101 -0.894 -1.313; H -0.820 -0.741 -2.362; O 2.492 -5.497 0.639; H 2.138 -6.385 0.798; H 2.348 -5.327 -0.326; O -4.490 -1.353 -3.773; H -5.178 -0.669 -3.821; H -4.937 -2.169 -4.051; O -3.445 -1.560 -1.197; H -3.271 -2.516 -1.022; H -3.865 -1.517 -2.087; O 1.104 -3.556 1.852; H 1.637 -4.303 1.458; H 1.600 -3.233 2.620; O 2.075 -4.783 -1.966; H 1.140 -4.470 -2.048; H 2.224 -5.392 -2.704; O -2.651 -4.116 -0.612; H -2.316 -4.048 0.317; H -3.203 -4.911 -0.649; O -0.350 -3.562 -1.956; H -1.230 -3.851 -1.616; H -0.500 -2.921 -2.689; O 3.012 -2.149 -1.733; H 2.838 -3.104 -1.888; H 2.296 -1.895 -1.119; O -0.403 -1.406 -3.642; H 0.531 -1.188 -3.904; H -1.018 -1.172 -4.384; O 2.224 -0.977 -4.078; H 2.565 -1.366 -3.231; H 2.484 -0.044 -4.052; O -2.318 -0.768 -5.439; H -3.124 -0.981 -4.913; H -2.374 -1.330 -6.226; O -1.606 -3.585 1.845; H -2.017 -3.888 2.668; H -0.631 -3.708 1.956"}, {"species": "[VOF₂(H₂O)₃]", "spin": "doublet", "spins_tried": ["doublet"], "ωB97M-V_⟨S²⟩": 0.763, "coordination_number": 6, "shape": "distorted octahedral", "opposite_each_other": ["F and F", "H₂O and H₂O", "H₂O and O"], "bonds_to_the_centre": [{"donor": "F", "B3LYP-D4_lengths_Å": [1.881, 1.881], "ωB97M-V_bond_orders": [0.51, 0.51]}, {"donor": "O", "B3LYP-D4_lengths_Å": [1.595], "ωB97M-V_bond_orders": [2.02]}, {"donor": "H₂O", "B3LYP-D4_lengths_Å": [2.081, 2.082, 2.415], "ωB97M-V_bond_orders": [0.31, 0.31, 0.12]}], "ωB97M-V_charges_e": {"V": 1.48, "F, on average": -0.67, "O": -0.58, "H₂O, on average": 0.15}, "ωB97M-V_spin_on_the_centre": 1.08, "most_positive_proton": {"on": "O", "ωB97M-V_charge_e": 0.44, "B3LYP-D4_bond_length_Å": 0.972}, "ωB97M-V_levels_eV": {"highest filled": -9.583, "lowest empty": 0.583}, "ωB97M-V_dipole_D": 10.21, "ωB97M-V_SMD_solvation_energy_kJ_per_mol": -153.9, "B3LYP-D4_zero_point_energy_kJ_per_mol": 211.2, "symmetry_number": 2, "searched": {"relaxations by the learned potential": 132, "constitutions ranked by DFT": 12, "forms that DFT began to relax": 6}, "other_forms": [{"form": "[VOF₂(H₂O)₂]", "spin": "doublet", "shape": "trigonal bipyramidal", "donors": {"F": 2, "H₂O": 2, "O": 1}, "free_energy_above_it_with_no_outer_waters_kJ_per_mol": {"ωB97M-V": -7.9, "PBE0-D3(BJ)": -13.7, "r²SCAN-D4": -7.6, "LC-ωPBE-D3(BJ)": -12.7}}], "B3LYP-D4_harmonic_wavenumbers_cm⁻¹": "76 88 110 116 138 142 160 167 181 188 234 266 270 324 347 385 442 460 463 505 525 628 672 1013 1563 1574 1580 3735 3736 3766 3809 3810 3846", "B3LYP-D4_atoms_Å": "V 0.000 0.000 0.000; F 1.269 0.946 1.015; F -1.757 -0.534 -0.408; O 0.881 -0.744 -1.102; O -1.338 1.108 1.678; O 0.030 -1.478 1.465; O -0.368 1.761 -1.048; H -0.979 1.963 1.962; H -2.240 1.296 1.375; H -0.836 -1.845 1.712; H 0.473 -1.240 2.298; H -0.007 2.574 -0.655; H -1.300 1.946 -1.254", "forms_compared_with_outer_waters": {"about": "Each is from its own search, and as DFT left it. Their free energies are by ωB97M-V and the learned potential's vibrations, and are unsure by about 10 kJ/mol. ", "forms": [{"form": "[VOF₂(H₂O)₃]", "spin": "doublet", "shape": "octahedral", "donors": {"F": 2, "O": 1, "H₂O": 3}, "free_energy_kJ_per_mol": 0}, {"form": "[VOF₂(H₂O)₂]", "spin": "doublet", "shape": "trigonal bipyramidal", "donors": {"F": 2, "H₂O": 2, "O": 1}, "free_energy_kJ_per_mol": 19}]}, "its_clusters_with_outer_waters": [{"hydrogen_bonds_given_to_the_outer_waters": 4, "hydrogen_bonds_taken_from_them": 5, "ωB97M-V_charge_on_them_e": 0.1, "B3LYP-D4_bonds_to_the_centre_Å": {"F": [1.907, 1.927], "O": [1.59], "H₂O": [2.021, 2.052, 2.49]}, "ωB97M-V_chemical_potential_less_that_with_no_outer_waters_kJ_per_mol": -19.5}], "the_first_cluster's_B3LYP-D4_atoms_Å": "V 0.000 0.000 0.000; F 1.790 0.230 0.617; F -1.860 0.462 -0.203; O 0.101 -1.332 -0.863; O -0.148 2.105 1.322; O -0.435 -0.762 1.821; O 0.445 1.370 -1.462; H 0.422 2.774 0.907; H -1.041 2.481 1.284; H -1.237 -0.433 2.324; H 0.313 -0.793 2.491; H 1.036 2.140 -1.228; H -0.355 1.736 -1.920; O -2.456 0.158 3.284; H -2.966 0.761 2.688; H -3.085 -0.529 3.551; O 3.359 2.312 1.262; H 3.343 2.585 2.213; H 2.767 1.531 1.188; O 4.234 2.428 -2.479; H 4.743 2.024 -1.744; H 3.466 2.833 -2.027; O 1.354 -0.714 3.767; H 2.317 -0.750 3.549; H 1.173 0.228 3.982; O 2.084 3.385 -0.846; H 1.760 4.295 -0.774; H 2.556 3.180 0.003; O 5.435 1.300 -0.167; H 4.803 1.748 0.451; H 6.323 1.538 0.138; O -3.645 1.696 1.367; H -3.443 2.644 1.390; H -3.016 1.312 0.715; O 0.674 1.968 3.970; H 0.320 2.050 3.053; H -0.038 2.262 4.558; O 3.217 2.962 3.913; H 3.235 3.915 4.086; H 2.275 2.692 4.037; O -1.991 2.005 -2.431; H -2.252 1.487 -1.640; H -2.298 2.908 -2.255; O 4.140 -1.112 0.465; H 3.238 -0.732 0.400; H 4.720 -0.370 0.186; O 4.066 -0.809 3.208; H 4.406 0.084 3.371; H 4.162 -0.938 2.230"}], "run_times": ["a search by a learned potential (OrbMol-v2, with a cheap continuum), with single points by B3LYP-D4 in C-PCM water in PySCF, 2 runs (3 to 16 atoms): 18 to 144 s each on 8 vCPUs (AMD EPYC).", "relaxation of the likeliest forms by B3LYP-D4 in C-PCM water, in PySCF, 2 runs (13 to 16 atoms): 278 to 308 s each on 8 vCPUs (AMD EPYC).", "a search by a learned potential (OrbMol-v2, with a cheap continuum), with single points and forces by B3LYP-D4 in C-PCM water in PySCF, 2 runs (13 to 16 atoms): 149 to 293 s each on 8 vCPUs (AMD EPYC, Intel Xeon).", "relaxation of the likeliest forms by B3LYP-D4 in C-PCM water, in PySCF (3 atoms): 17 s on 4 vCPUs (AMD EPYC).", "vibrations by B3LYP-D4 in C-PCM water, in PySCF, 4 runs (2 to 10 atoms): 5 to 232 s each on 4 vCPUs (AMD EPYC, Intel Xeon).", "def2-TZVPD single points in PySCF, in four functionals in SMD water, and in ωB97M-V also in C-PCM and a vacuum, 10 runs (2 to 13 atoms): 5 to 404 s each on 4 vCPUs (AMD EPYC, Intel Xeon).", "vibrations by B3LYP-D4 in C-PCM water, in PySCF, 2 runs (13 atoms): 162 to 202 s each on 16 vCPUs (AMD EPYC).", "a search for forms with more bound waters by a learned potential (OrbMol-v2, with a cheap continuum), with single points by B3LYP-D4 in C-PCM water in PySCF (16 atoms): 38 s on 8 vCPUs (Intel Xeon).", "a search of outer waters by a learned potential (OrbMol-v2, with a cheap continuum), 3 runs (46 to 49 atoms): 644 to 866 s each on 32 vCPUs (AMD EPYC, Intel Xeon).", "relaxation with outer waters by B3LYP-D4 in C-PCM water, in PySCF, 4 runs (46 to 49 atoms): 972 to 1,596 s each on 16 vCPUs (AMD EPYC, Intel Xeon).", "a search of outer waters by a learned potential (OrbMol-v2, with a cheap continuum), with a closed-shell stand-in for the centre (49 atoms): 1,321 s on 32 vCPUs (AMD EPYC).", "vibrations with outer waters by B3LYP-D4 in C-PCM water, in PySCF, 5 runs (49 atoms): 1,159 to 1,780 s each on 32 vCPUs (AMD EPYC, Intel Xeon).", "def2-TZVPD single points in PySCF, in three functionals in SMD water, 3 runs (46 to 49 atoms): 1,127 to 1,469 s each on 16 vCPUs (AMD EPYC).", "relaxation by B3LYP-D4 in C-PCM water, in PySCF (2 atoms): 17 s on 4 vCPUs (AMD EPYC)."]}